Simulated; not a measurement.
{"formula": "LaRh4Ge6", "space_group": "I-42m", "property": "plasma frequency and Fermi velocity", "method": {"name": "r²SCAN", "program": "The DFT code and BoltzTraP2 26.3.1", "known_error": "In our tests on 28 metals, its plasma frequencies missed the measured ones by 13% in the median and were mostly too high, most of all in the magnets Fe and FeSn, at 1.7 and 2.6 times the measured."}, "notes": ["BoltzTraP2 interpolated the bands from 244 irreducible k-points. The sums over the Fermi surface are at 300 K, without spin–orbit coupling. The plasma frequency is Drude's, unscreened. All electrons are taken to have one mean free path λ, which isn't calculated. Correlations that make electrons heavier are left out."], "structure": {"cell": {"a": 6.638, "c": 8.938}, "sites": [["La", "2a", 0, 0, 0], ["Rh", "8i", 0.1768, 0.1768, 0.4071], ["Ge", "4c", 0, 0.5, 0], ["Ge", "8i", 0.1767, 0.1767, 0.6899]], "relaxed_in": "r²SCAN", "starting_structure": "a calculated one from the Open Quantum Materials Database"}, "values": {"plasma_frequency_eV": 2.82, "rms_fermi_velocity_1e5_m_per_s": 4.19, "resistivity_times_mean_free_path_1e-16_ohm_m2": 27.7, "lowest_plasma_frequency_eV": 0.96, "highest_plasma_frequency_eV": 3.38, "resistivity_times_mean_free_path_along_best_axis_1e-16_ohm_m2": 19.4, "resistivity_times_mean_free_path_along_worst_axis_1e-16_ohm_m2": 190}, "ground_state": {"method": "r²SCAN", "program": "dft", "energy_above_hull_meV_per_atom": 44, "magnetic_order": "none"}, "notes_on_the_results": {"notes": ["The plasma frequency is 3.38 eV in the ab plane and 0.96 along c, with a root mean square of 2.82. On their own k-mesh, these sums have 0.31 states per eV and atom at the Fermi level.", "The resistivity times λ is 19.4 × 10⁻¹⁶ Ω m² in the ab plane and 190 along c, with a harmonic mean of 27.7."]}, "run_times": {"this_property": ["r²SCAN single point with band energies (11 atoms, 6×6×6 k-mesh, bands at 40 k-points): 30 s on 4 vCPUs (AMD EPYC).", "r²SCAN single point with band energies, 4 runs (11 atoms, 6×6×6 k-mesh): from 13 s (bands at 102 k-points) to 41 s (bands at 320 k-points) on 16 vCPUs (AMD EPYC), summing to 1.9 min.", "BoltzTraP2, band interpolation and Boltzmann transport, 3 runs (11 atoms, 4 bands): from 3 s (40 irreducible k-points) to 4 s (244 irreducible k-points) on 4 vCPUs (AMD EPYC), summing to 11 s.", "Together these used 33 vCPU-minutes."]}}